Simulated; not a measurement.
{"title": "A matched pair for the selective deposition of Mo: MoO₂Cl₂, with Hacac as the inhibitor, on Mo(110) and on AlN", "precursor": "MoO₂Cl₂ [dichlorodioxomolybdenum]", "inhibitor": "Hacac [acetylacetone (enol)]", "co-reactant": "H₂ [hydrogen]", "series": ["Selective deposition: MoO₂Cl₂ [dichlorodioxomolybdenum], after each inhibitor, on two surfaces. The first is bare Mo(110), and the second is AlN(0001), with NH₂ on three in four of the top Al atoms and NH₃ on the rest", "Selective deposition: MoO₂Cl₂ [dichlorodioxomolybdenum], after Hacac [acetylacetone (enol)], on two surfaces. The first is bare Mo(110), and the second is each member in turn"], "method": "Plane-wave PAW DFT, on periodic slabs. Learned potentials quenched any glass and proposed the poses and paths, and r²SCAN+rVV10 refined the lowest, so it gives the structures, bond lengths and charges. The other functionals' energies are single points on those structures, with hybrids only where the slab has a gap. A lower pose or path may exist, and only a few sorts of first reaction were searched. On a layer those were up to three sorts at what is left of the surface, and one attack on the inhibitor.", "known_errors": "Such calculations failed our test of whether they predict a measured selectivity. A kinetic rule, which we fixed beforehand, turned their energies into a call of growth on one surface, on the other, or with no selectivity. It was right for 22 of 50 published cases (44%), where always saying “no selectivity” is right for 25. Of the 25 selective cases it got 6 and had 3 backwards, and it called 9 of the other 25 selective. Where all the functionals agreed it was right for 19 of 38. On 24 further cases it got 11, as does that same guess. This tests the slabs, the energies and that rule together, and says nothing of any one energy's accuracy. The simpler comparisons of rates that are given here weren't tested themselves, and neither they nor the methods' agreement should be read as a forecast of whether or where a film grows. Each surface is one small, ideal patch, which is taken to stay as it is. A rate is that of the most reactive site that was found, however scarce, so a face with few such sites can seem as reactive as one with many. Steps, grain boundaries, dirt, later reactions, the precursor's decomposition in the gas and the growth of nuclei are left out, so a ratio of first steps' rates isn't a film's selectivity. This method's transition states missed our check against measurements: r²SCAN+rVV10 put 18 of 19, mostly of small molecules on silicon and metals, lower against the gas than experiments do, and was off by 0.38 eV on average (76% of their mean size, or 3.7 decades in a rate at 250 °C), and rev-vdW-DF2 by 0.30 eV (59%). A second check judged r²SCAN+rVV10's mean errors by pass marks that we fixed beforehand. Its measurements are mostly of small molecules, and its desorptions mostly of weakly bound ones, near 200 K. The 55 free-energy barriers to desorption from metals were 22% off, mostly too high, which passes, but is no better than guessing one value for all (rev-vdW-DF2 was 30% off, mostly too low, and misses). Without Au and Ag r²SCAN+rVV10's error is 32%, which would miss. The 31 on bare oxides and graphite were 18% off, which passes (rev-vdW-DF2 was 29% off, and misses). The 20 prefactors of desorption were 1.5 decades off, mostly too high, which only just passes, but is no better than guessing one value for all. The 16 free-energy barriers to a first reaction on metals were 26% off, mostly too low, which misses (rev-vdW-DF2 was 26% off, mostly too low, and misses). The 14 free-energy barriers to a layer's decomposition on metals were 51% off, mostly too high, which misses, and is no better than guessing one value for all (rev-vdW-DF2 was 50% off, and misses). The worst was four times too high, in a perfect layer that left its fragments no free site, and 3 more layers gave no value. The 10 chances that a precursor reacts at a collision were 4.2 decades off, too high in 8, which misses, and is no better than guessing one value for all (rev-vdW-DF2 was 4.0 decades off, too high in 8, and misses). About half of those references are our estimates from the dose that saturates a face, whereas the calculation is for its best site. The 12 chances that H₂ or CH₄ reacts at a collision with a metal were 1.6 decades off, too high in 12, which passes (rev-vdW-DF2 was 1.0 decades off, too high in 10, and passes). The 43 full layers' densities were 27% off, which misses. On metals the outcome was right for 42 of 43 molecules that react on heating, and 18 of 27 that leave whole, which misses. Another 5 of its slowest cases hadn't ended. No rate was checked for a precursor of Mo, Ru or Hf, on a native oxide, or for any precursor on a layer.", "definitions": "Energies are electronic ones, in eV, with no zero-point term. A binding energy, a top and a reaction energy count from the surface and the molecule apart, and are negative where they lie lower. A reaction's top is its highest saddle, or what stands in for one, and its products may lie higher still. Its barrier is that top above the whole molecule's bound state, as it's given. No barrier was searched between that state and the gas or a path's start, so the desorption barrier is taken as the binding's size. A reaction's values are those of the site where its path was followed, and its product may lie lower at another. A table of the fastest reaction's rates takes each method's own fastest at each temperature. Where an earlier saddle is given, though, it does lie between the gas and the bound state, and the top is the highest after it. But on a layer each reaction's way in from the gas was followed too, and gives the top where it's the harder step. A layer's loss counts from the intact layer, with any co-reactant apart. It's that of one of the better-held molecules, so a weaker one may go sooner, and the last ones later. A method that has no value for it is given r²SCAN+rVV10's in the fates. Those and the uptakes are a freshly dosed layer's, before any co-reactant. A star marks what is bound to the surface, and ·H a molecule or ligand that has taken up a hydrogen.", "rates": {"about": "Rates are by transition-state theory, from each named method's energies on r²SCAN+rVV10's structures, with a value for each temperature. The spread is the range of the methods' logarithms. rev-vdW-DF2 and optB88-vdW are close kin, so their agreement shows little. Gases are ideal, with their translation, rigid rotation, symmetry number and spin. Calculated vibrations are r²SCAN+rVV10's harmonic ones, of the whole molecule and of the surface's light atoms that it engages. A small imaginary one counts as real, and any under 50 cm⁻¹ is raised to that. Vibrations from the clean face are r²SCAN+rVV10's harmonic ones for the same sort of state without the inhibitor, so they leave out any entropy that crowding takes. Estimated vibrations come from a rule of ours, which turns a gas's rigid motions into soft vibrations and is fitted to calculated ones, so their prefactors are only typical ones. On 919 calculated states, most of them outside that fit, it misses the free energy's thermal part by 12% on average (about 13-fold in a rate at 280 °C), and by far more with bulky ligands, so it's shifted to match a like calculated state where there is one. Every site is taken to cover 0.2 nm², to match the calculated one, to ignore its neighbours and to trap each molecule that strikes it while it's empty. Desorption follows from that by detailed balance. Where an earlier saddle lies between the gas and the bound molecule, desorption has to cross that too. “At once” marks a constant over kT/h, about 10¹³ s⁻¹, where this theory fails and no spread is given. A reaction's rate is how fast an unreacted site is converted for good, if that were its only reaction. A product can fall back until its by-product leaves, or until a further step uses it up, which is assumed to take a second. Only the time that a site spends unreacted is counted, so a rate can exceed that step's. A reaction with no barrier, whose product lies below the bound molecule, is taken straight from the gas, with no wait as that molecule, so its rate is an upper limit. A layer's group that leaves as a molecule counts as lost only once it's in the gas. An H atom that splits off an arriving molecule on a metal is assumed not to return. The rate includes the wait for a molecule, so it can't exceed the collisions, and methods that all reach that limit may still differ on the barrier. Tunnelling, other conformers and a weakly bound molecule's free gliding are left out, so the spread isn't the whole error. These are single steps on an ideal face, and not rates of growth.", "celsius": [250, 400, 550], "pressures_Pa": {"precursor": 10, "inhibitor": 100, "co-reactant": 100}}, "surfaces": {"Mo(110)": {"is": "bare Mo(110)", "work_function_eV": {"r²SCAN+rVV10": 4.74}}, "AlN": {"is": "AlN(0001), with NH₂ on three in four of the top Al atoms and NH₃ on the rest", "note": "The slab is undoped, so the field of the crystal's spontaneous polarisation isn't screened by carriers. Its lowest empty level lies at its back, which narrows its gap and can take an adsorbate's electron.", "slab's_band_edges_from_the_vacuum_eV": {"r²SCAN+rVV10": {"highest_filled": -5.23, "lowest_empty": -2.35}, "HSE06-D3(BJ)": {"highest_filled": -5.87, "lowest_empty": -2.41}}}}, "precursor_on_the_clean_surfaces": {"Mo(110)": {"cell": "1.12 nm², 64 atoms before the gas, 3×3 k-points and 540 eV", "doubts": ["Some of these results are doubtful; see the notes after them."], "whole_molecule": {"held_by": "4 bonds between its Mo and the face's Mo, 4 bonds between its O and the face's Mo and 5 bonds between its Cl and the face's Mo", "shortest_distances_Å": {"its Mo to the face's Mo": 2.39, "its O to the face's Mo": 1.91, "its Cl to the face's Mo": 2.51}, "its_most_stretched_bond": "Mo–Cl, by 27%", "bader_charge_of_the_bound_molecule_e": -2.42, "binding_energy_eV": {"r²SCAN+rVV10": -5.06, "rev-vdW-DF2": -4.54, "optB88-vdW": -4.52, "spread": "0.54 eV (11%)"}, "vibrations": "calculated", "desorption": {"log10_prefactor_per_second_at_400_C": 17.6, "log10_rate_constant_per_second": {"r²SCAN+rVV10": [-30.1, -19.5, -12.7], "rev-vdW-DF2": [-25.1, -15.5, -9.5], "optB88-vdW": [-24.9, -15.4, -9.4], "spread": [5.2, 4.1, 3.3]}}}, "fastest_reaction_by_r²SCAN+rVV10_at_400_C": {"equation": "MoO₂Cl₂ → MoO₂Cl* + Cl*", "doubts": ["Some of these results are doubtful; see the notes after them."], "sort": "scission of its Mo–Cl bond", "bader_charge_of_the_gas's_atoms_at_its_end_e": -2.71, "reaction_energy_eV": {"r²SCAN+rVV10": -5.98, "rev-vdW-DF2": -5.35, "optB88-vdW": -5.3, "spread": "0.68 eV (11%)"}, "vibrations": "calculated", "notes_on_the_results": {"doubts": ["No barrier was found on the path to its product, so its rate is an upper limit.", "Its reaction energy is that of a lower form of the product, to which no way was calculated."]}}, "other_reactions": [{"equation": "MoO₂Cl₂ → MoOCl* + O* + Cl*, in which further bonds part too", "doubts": ["Some of these results are doubtful; see the notes after them."], "r²SCAN+rVV10": {"reaction_energy_eV": -6.15}, "notes_on_the_results": {"doubts": ["Another proposed path, which might be lower, came to nothing in DFT.", "One of its bonds parts where no saddle was located, so its saddle is that of another stage.", "Bonds other than its own changed too, and the energies include that."]}}], "notes_on_the_results": {"doubts": ["The bound molecule has a bond far longer than in the gas (Mo–Cl, by 27%), so it's only loosely called whole.", "The single point of the bound molecule has a force of 0.18 eV/Å, where the run that made its structure had 0.02. That run had no spin, and the single point has moments."]}}, "AlN": {"cell": "1.00 nm², 144 atoms before the gas, 1×1 k-points and 540 eV", "doubts": ["Some of these results are doubtful; see the notes after them."], "whole_molecule": {"held_by": "1 bond between its Mo and the face's N, 3 hydrogen bonds between its O and the face's H and 3 hydrogen bonds between its Cl and the face's H", "shortest_distances_Å": {"its Mo to the face's N": 1.78, "its O to the face's H": 1.53, "its Cl to the face's H": 2.18}, "its_most_stretched_bond": "Mo–Cl, by 15%", "bader_charge_of_the_bound_molecule_e": -0.87, "binding_energy_eV": {"r²SCAN+rVV10": -0.87, "rev-vdW-DF2": -0.64, "optB88-vdW": -0.75, "HSE06-D3(BJ)": -1.11, "ωB97M-V": -0.66, "spread": "0.47 eV (54%)"}, "vibrations": "calculated and estimated", "desorption": {"log10_prefactor_per_second_at_400_C": 13.4, "log10_rate_constant_per_second": {"r²SCAN+rVV10": [9.6, 10.4, 11.0], "rev-vdW-DF2": [9.9, 10.7, 11.2], "optB88-vdW": [9.8, 10.6, 11.1], "HSE06-D3(BJ)": [8.7, 9.8, 10.5], "ωB97M-V": [8.6, 9.7, 10.3], "spread": [1.3, 1.0, 0.9]}}}, "fastest_reaction_by_r²SCAN+rVV10_at_400_C": {"equation": "N–H* + MoO₂Cl₂ → N–MoO₂Cl* + HCl", "doubts": ["Some of these results are doubtful; see the notes after them."], "sort": "exchange of its Cl with the face's N–H", "lengths_at_its_top_Å": {"N–H, parting": 1.03, "Mo–Cl, parting": 2.46, "Mo–N, forming": 2.08}, "reaction_energy_with_the_by_product_in_the_gas_eV": {"r²SCAN+rVV10": -0.24, "rev-vdW-DF2": -0.18, "optB88-vdW": -0.26, "HSE06-D3(BJ)": -0.52, "ωB97M-V": -0.23, "spread": "0.34 eV (142%)"}, "the_same_with_the_product_settled_to_a_lower_form_which_the_rates_do_not_use_eV": {"r²SCAN+rVV10": -0.38, "rev-vdW-DF2": -0.3, "optB88-vdW": -0.39, "HSE06-D3(BJ)": -0.65, "ωB97M-V": -0.42, "spread": "0.35 eV (92%)"}, "desorption_barrier_of_the_by_product_eV": {"r²SCAN+rVV10": 0.94, "rev-vdW-DF2": 0.84, "optB88-vdW": 0.87, "HSE06-D3(BJ)": 1.0, "ωB97M-V": 0.77, "spread": "0.23 eV (24%)"}, "vibrations": "calculated", "log10_prefactor_per_second_at_400_C": 13.4, "notes_on_the_results": {"doubts": ["Its saddle is very loose, or another motion's.", "At its path's end the HCl has given its proton to another atom, so its desorption energy includes its forming again.", "A path with a saddle 0.17 eV lower was passed over, for its poorer product or its other stages."]}}, "other_reactions": [{"equation": "N–H* + MoO₂Cl₂ → N–MoOCl₂(OH)*", "doubts": ["Some of these results are doubtful; see the notes after them."], "r²SCAN+rVV10": {"earlier_saddle_on_the_way_to_the_bound_molecule_eV": -0.45, "reaction_energy_eV": -1.07}, "notes_on_the_results": {"doubts": ["At 400 °C its product mostly falls back.", "The bound molecule, or a like form of it, lies on its path, past a saddle at -0.45 eV in r²SCAN+rVV10. That saddle counts in the rate from the gas and in desorption, though another way in might be lower. The top that is given is the highest after it, and its vibrations are estimated.", "Its reaction energy is that of a lower form of the product, to which no way was calculated."]}}], "notes_on_the_results": {"doubts": ["2 of the face's protons moved to, or well towards, another atom under the bound molecule. The binding includes that, and no barrier to it was searched for."]}}}, "inhibitor_on_the_clean_surfaces": {"Mo(110)": {"cell": "1.12 nm², 64 atoms before the gas, 3×3 k-points and 540 eV", "whole_molecule": {"held_by": "2 bonds between its O and the face's Mo and 6 bonds between its C and the face's Mo", "shortest_distances_Å": {"its O to the face's Mo": 2.04, "its C to the face's Mo": 2.22}, "its_most_stretched_bond": "C–O, by 10%", "bader_charge_of_the_bound_molecule_e": -1.25, "binding_energy_eV": {"r²SCAN+rVV10": -2.92, "rev-vdW-DF2": -2.55, "optB88-vdW": -2.43, "spread": "0.49 eV (17%)"}, "vibrations": "calculated", "desorption": {"log10_prefactor_per_second_at_400_C": 20.0, "log10_rate_constant_per_second": {"r²SCAN+rVV10": [-8.1, -1.8, 2.1], "rev-vdW-DF2": [-4.5, 1.0, 4.4], "optB88-vdW": [-3.3, 1.9, 5.2], "spread": [4.8, 3.7, 3.1]}}}, "fastest_reaction_by_r²SCAN+rVV10_at_400_C": {"equation": "Hacac → C₅H₇O₂* + H*, by C–H scission", "doubts": ["Some of these results are doubtful; see the notes after them."], "sort": "scission of one of its C–H bonds", "lengths_at_its_top_Å": {"C–H, parting": 1.49}, "bader_charge_of_the_gas's_atoms_at_its_end_e": -1.76, "reaction_energy_eV": {"r²SCAN+rVV10": -3.53, "rev-vdW-DF2": -3.11, "optB88-vdW": -3.0, "spread": "0.53 eV (15%)"}, "vibrations": "calculated", "log10_prefactor_per_second_at_400_C": 13.3, "notes_on_the_results": {"doubts": ["Its reaction energy is that of a lower form of the product, to which no way was calculated."]}}, "other_reactions": [{"equation": "Hacac → acac* + H*, by O–H scission", "r²SCAN+rVV10": {"reaction_energy_eV": -3.8}}]}, "AlN": {"cell": "1.00 nm², 144 atoms before the gas, 1×1 k-points and 540 eV", "whole_molecule": {"held_by": "no bond or hydrogen bond, going by distances", "shortest_distances_Å": {"its H to the face's H": 2.29}, "bader_charge_of_the_bound_molecule_e": -0.01, "binding_energy_eV": {"r²SCAN+rVV10": -0.62, "rev-vdW-DF2": -0.52, "optB88-vdW": -0.71, "HSE06-D3(BJ)": -0.58, "ωB97M-V": -0.68, "spread": "0.19 eV (31%)"}, "vibrations": "calculated", "desorption": {"log10_prefactor_per_second_at_400_C": 16.6, "log10_rate_constant_per_second": {"r²SCAN+rVV10": [11.9, 12.9, "at once"], "rev-vdW-DF2": [12.8, "at once", "at once"], "optB88-vdW": [11.0, 12.2, 13.0], "HSE06-D3(BJ)": [12.3, "at once", "at once"], "ωB97M-V": [11.3, 12.5, 13.2], "spread": [1.8, null, null]}}}, "fastest_reaction_by_r²SCAN+rVV10_at_400_C": {"equation": "Hacac → C₅H₇O₂* + H*", "doubts": ["Some of these results are doubtful; see the notes after them."], "sort": "a reaction in which its O–H bond parts", "lengths_at_its_top_Å": {"O–H, parting": 0.98, "H–N, forming": 2.0}, "bader_charge_of_the_gas's_atoms_at_its_end_e": -0.34, "reaction_energy_eV": {"r²SCAN+rVV10": -0.59, "rev-vdW-DF2": -0.48, "optB88-vdW": -0.66, "HSE06-D3(BJ)": -0.57, "ωB97M-V": -0.56, "spread": "0.18 eV (31%)"}, "vibrations": "calculated and estimated", "log10_prefactor_per_second_at_400_C": 12.9, "notes_on_the_results": {"doubts": ["A constrained structure stands in for its transition state, so its rate is rough. By r²SCAN+rVV10 at 400 °C its product mostly falls back, so its rate rests on the assumed further step, and would be higher if that is quicker."]}}, "other_reactions": [{"equation": "NH₂* + Hacac → acac* + NH₃", "doubts": ["Some of these results are doubtful; see the notes after them."], "r²SCAN+rVV10": {"reaction_energy_with_the_by_product_in_the_gas_eV": 0.7}, "notes_on_the_results": {"doubts": ["Its top is a constrained structure, and no saddle."]}}]}}, "inhibitor_layers": {"Mo(110)": {"form": "a layer of C₅H₇O₂ from Hacac, held by C–Mo and O–Mo bonds (Hacac → C₅H₇O₂* + ½ H₂)", "height_Å": 4.3, "bonds_to_the_face": {"C–Mo": {"for_each_molecule": 4.0, "mean_Å": 2.37}, "O–Mo": {"for_each_molecule": 4.6, "mean_Å": 2.19}}, "share_of_the_face_hidden_from_above": 0.97, "widest_opening_from_above_Å": 0.9, "widest_opening_with_one_missing_Å": 2.8, "energy_of_adding_the_first_eV": {"r²SCAN+rVV10": -3.29, "rev-vdW-DF2": -3.01, "optB88-vdW": -2.99, "spread": "0.30 eV (9%)"}, "loss_by_H₂": {"equation": "C₅H₇O₂* + H₂ → Hacac + H*", "doubts": ["Some of these results are doubtful; see the notes after them."], "reaction_energy_with_the_by_product_in_the_gas_eV": {"r²SCAN+rVV10": 1.3, "rev-vdW-DF2": 1.06, "optB88-vdW": 1.21, "spread": "0.24 eV (18%)"}, "vibrations": "calculated", "log10_rate_per_molecule_per_second": {"rev-vdW-DF2": [-3.8, -2.2, -1.1], "optB88-vdW": [-4.4, -2.6]}, "notes_on_the_results": {"doubts": ["The layer is crowded, in that its weakest molecule gains 2.1 eV less than a lone one in r²SCAN+rVV10. Any one molecule's loss can relieve that, so a fast loss may only thin the layer."]}}}, "AlN": {"no_layer": "No layer was built, since by r²SCAN+rVV10 the whole molecule leaves within a second even at 100 °C, and no reaction that was found would leave a lasting product within an hour at 1 kPa and up to 400 °C."}}, "precursor_on_a_full_layer": {"Mo(110)": {"cell": "1.54 nm², with 158 atoms in the slab and its layer, 2×2 k-points and a cutoff of 540 eV", "doubts": ["Some of these results are doubtful; see the notes after them."], "whole_molecule": {"held_by": "the charge that it has traded with the surface, with no bond or hydrogen bond, going by distances", "shortest_distances_Å": {"its O to an inhibitor's H": 2.43}, "height_of_its_Mo_above_the_undisturbed_layer's_highest_heavy_atom_Å": 2.1, "bader_charge_of_the_bound_molecule_e": -0.5, "binding_energy_eV": {"r²SCAN+rVV10": -0.79, "rev-vdW-DF2": -0.66, "optB88-vdW": -0.83, "spread": "0.17 eV (22%)"}, "vibrations": "estimated", "desorption": {"log10_prefactor_per_second_at_400_C": 16.4, "log10_rate_constant_per_second": {"r²SCAN+rVV10": [10.1, 11.6, 12.4], "rev-vdW-DF2": [11.4, 12.6, "at once"], "optB88-vdW": [9.8, 11.3, 12.2], "spread": [1.6, 1.3, null]}}}, "other_reactions": [{"equation": "MoO₂Cl₂ → MoO₂Cl* + Cl*", "doubts": ["Some of these results are doubtful; see the notes after them."], "r²SCAN+rVV10": {"reaction_energy_eV": 0.32}, "notes_on_the_results": {"doubts": ["At 400 °C its product mostly falls back.", "Its saddle wasn't followed down to the reactants and the products."]}}, {"equation": "[C₅H₇O₂]* + MoO₂Cl₂ → Cl* + [C₅H₇O₂]MoO₂Cl*, where the inhibitor's group is in square brackets", "doubts": ["Some of these results are doubtful; see the notes after them."], "r²SCAN+rVV10": {"reaction_energy_eV": -0.43}, "notes_on_the_results": {"doubts": ["At 400 °C its product mostly falls back.", "Its saddle wasn't followed down to the reactants and the products."]}}], "notes_on_the_results": {"doubts": ["The bound precursor is partly or wholly an ion, with no bond to the face or the layer. Such ions repel, so this binding holds only for about one to a cell, and doesn't show that they would fill the sites. No hybrid checked that transfer of charge, which semilocal functionals tend to overstate."]}}}, "precursor_on_a_layer_with_one_molecule_missing": {"Mo(110)": {"cell": "1.54 nm², with 144 atoms in the slab and its layer, 2×2 k-points and a cutoff of 540 eV", "not_searched": ["No further reaction was searched, since in the learned potential the precursor reacts freely with the face itself."], "whole_molecule": {"held_by": "bonding of its Mo to the face's Mo, bonding of its O to the face's Mo and bonding of its Mo to an inhibitor's O", "shortest_distances_Å": {"its O to the face's Mo": 2.06, "its Mo to the face's Mo": 2.64}, "height_of_its_Mo_above_the_undisturbed_layer's_highest_heavy_atom_Å": -0.7, "bader_charge_of_the_bound_molecule_e": -1.47, "binding_energy_eV": {"r²SCAN+rVV10": -3.3, "rev-vdW-DF2": -2.8, "optB88-vdW": -2.94, "spread": "0.50 eV (15%)"}, "vibrations": "estimated", "desorption": {"log10_prefactor_per_second_at_400_C": 18.2, "log10_rate_constant_per_second": {"r²SCAN+rVV10": [-12.5, -5.7, -1.3], "rev-vdW-DF2": [-7.8, -2.0, 1.7], "optB88-vdW": [-9.1, -3.0, 0.9], "spread": [4.7, 3.7, 3.0]}}}, "fastest_reaction_by_r²SCAN+rVV10_at_400_C": {"equation": "MoO₂Cl₂ → its products* (Mo–Cl parted)", "doubts": ["Some of these results are doubtful; see the notes after them."], "sort": "the reaction of a pose as DFT relaxed it", "reaction_energy_eV": {"r²SCAN+rVV10": -2.91, "rev-vdW-DF2": -2.22, "optB88-vdW": -2.4, "spread": "0.69 eV (24%)"}, "vibrations": "estimated", "notes_on_the_results": {"doubts": ["No barrier was found on the path to its product. By r²SCAN+rVV10 at 400 °C its product mostly falls back, so its rate rests on the assumed further step, and would be higher if that is quicker.", "That nothing hinders its way from the gas is the learned potential's finding alone."]}}}}, "comparison": {"about": "These are calculated steps on ideal slabs, and no forecast of whether or where a film grows, even where the methods agree. A rule that we built on such steps called 22 of 50 published cases of selective deposition rightly (44%), where always saying “no selectivity” gets 25. What follows comes from the same states as the rates above. The precursor's uptake is how often an empty site gains it for at least a second. Where the bound molecule stays that long, every collision is assumed to count, less any that a calculated saddle before that state turns back. Otherwise it's the collisions times the chance of its likeliest reaction that leaves its central atom there. It has a range where a product can fall back or carry that atom off, or where the whole molecule, if it ignored its neighbours, would fill most sites but leaves within a second, as the further step that uses that state up takes a second or no time. Where r²SCAN+rVV10 has a by-product leave within that second, its calculated exit is the further step, and gives no range. By our own criterion the inhibitor stays where a lone molecule takes the layer's form within 100 s at 100 Pa, and then can't return to the gas within a second. A form that loses an H to a metal, or an acidic one to a bare metallic nitride's N or a metal's adsorbed O (whose hop to the metal is assumed), stays instead unless it's over 0.2 eV uphill in free energy, with that H adsorbed or gone as H₂ at 0.1 Pa, and always where we lack the H's energy. The layer is then taken to be complete, unless heat removes one of its molecules, or takes one over the top of a scission on a metal (other than a β hydrogen's), within a second, which may only thin it, and the precursor then has no rate. Nor has it where a form that wouldn't last crosses such a top, or loses one of two fragments other than H, sooner than it returns to the gas. Otherwise, where no form stays the surface is taken to be clean, though a few molecules may still break there, and where only another form does, whose layer wasn't calculated, the precursor has no rate. A layer is full by our own cut-off on what a further molecule gains, and a missing molecule's site is as it was before the inhibitor came. Further bonds, cross-links and reactions of a molecule's leftover ligands are left out, and only a few sorts of loss were searched. A form that has given off a by-product is assumed not to return, though on a hydroxylated oxide it might, by taking a neighbouring OH's proton.", "the_inhibitor's_fate": {"Mo(110)": {"note": "These leave out its decomposition, which has no calculated rate.", "r²SCAN+rVV10": ["stays unless it decomposes", "stays unless it decomposes", "stays unless it decomposes"], "rev-vdW-DF2": ["stays unless it decomposes", "stays unless it decomposes", "stays but may not fill its layer"], "optB88-vdW": ["stays unless it decomposes", "stays unless it decomposes", "stays unless it decomposes"]}, "AlN": {"r²SCAN+rVV10": ["reacts too slowly to stay", "reacts too slowly to stay", "reacts too slowly to stay"], "rev-vdW-DF2": ["reacts too slowly to stay", "reacts too slowly to stay", "reacts too slowly to stay"], "optB88-vdW": ["reacts too slowly to stay", "reacts too slowly to stay", "reacts too slowly to stay"], "HSE06-D3(BJ)": ["reacts too slowly to stay", "reacts too slowly to stay", "reacts too slowly to stay"], "ωB97M-V": ["reacts too slowly to stay", "reacts too slowly to stay", "reacts too slowly to stay"]}}, "log10_of_the_precursor's_uptake_on_Mo(110)_over_that_on_AlN": {"without the inhibitor": {"r²SCAN+rVV10": ["2.1 to 5.4", "2.9 to 5.5", "3.4 to 5.5"], "rev-vdW-DF2": ["3.9 to 7.1", "4.4 to 6.8", "4.6 to 6.6"], "optB88-vdW": ["3.0 to 6.0", "3.7 to 5.9", "4.0 to 5.9"], "spread": [1.8, 1.5, 1.2]}}, "at_400_C": {"without the inhibitor": "By r²SCAN+rVV10, on Mo(110) the precursor binds by 5.1 eV and stays, and is assumed to be taken up at every collision, which is an upper limit, as any barrier on its way in is left out. On Mo(110) its bound state already has a bond far longer than in the gas, and so is partly reacted. On AlN the precursor is taken up by reacting (N–H* + MoO₂Cl₂ → N–MoO₂Cl* + HCl), at about 10^-1 s⁻¹, or at about 10^1 s⁻¹ if the product of another path (N–H* + MoO₂Cl₂ → N–MoOCl₂(OH)*), which can fall back, is used up at once. On AlN part of that reaction's way has no calculated top, so the rate may be too high. On AlN that reaction may have an easier way than the one that is given, so the rate may be too low. Its calculated uptake is at least tenfold faster on Mo(110) by all 3 methods."}}, "run_times": {"about": "Measured hours of all the calculations that this pair draws on, most of which other records share. A card is a GPU.", "programs": ["dft", "dft", "PET-MAD-S 1.6.0", "simple-dftd3 1.7"], "r²SCAN+rVV10": {"core_hours": 1229.36, "card_hours": 0.24}, "rev-vdW-DF2": {"core_hours": 140.92}, "optB88-vdW": {"core_hours": 148.37}, "HSE06-D3(BJ)": {"core_hours": 1.01, "card_hours": 0.09}, "ωB97M-V": {"core_hours": 5.11, "card_hours": 0.15}, "searches, and other runs": {"core_hours": 397.47, "card_hours": 0.2}}}